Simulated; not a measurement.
{"formula": "VOF3", "space_group": "P2_1/c", "property": "phonon spectrum", "method": {"name": "harmonic phonons by finite displacements in r²SCAN+rVV10", "program": "The DFT code for the forces and phonopy 4.13 for the interpolation, with our own scripts for the force constants and sums", "known_error": "In our tests of r²SCAN on insulators without moments, the highest optical frequency at Γ, without any longitudinal shift, was typically 1.3% from the measured one (91 crystals) and the entropy at 298 K 1.2% (62), with nine in ten within about 6 and 4%, but one soft polar mode was 30% too low."}, "notes": ["The force constants are from frozen waves at 10 distinct wavevectors, on a superlattice that is at least 14 Å across.", "The LO–TO splitting is from Born charges and ε∞ found by perturbation theory with r²SCAN.", "The optical frequencies at Γ are without the shift of the longitudinal modes.", "The sums over the modes are given whether or not the crystal survives to each temperature, and leave out anharmonicity and thermal expansion.", "An instability between the calculated wavevectors could be missed, as could a weak one to a uniform strain.", "The Debye temperature is that of a Debye spectrum with the same mean frequency, and can lie far from the usual one, which rests on the sound waves.", "Wavevectors q are in the reciprocal axes of the conventional cell.", "The remaining notes are on the crystal's structure and ground state.", "In our tests on thirteen oxides of pentavalent V, the gap in r²SCAN was from 13% narrower than the measured one to 30% wider, and more often wider."], "caution": "Some of these results are doubtful; see the notes after them.", "values": {"has_imaginary_modes": false, "highest_frequency_cm-1": 1148, "optical_frequencies_at_gamma_cm-1": [47, 60, 85, 88, 89, 90, 108, 120, 126, 135, 147, 147, 149, 168, 174, 191, 198, 203, 212, 217, 217, 224, 229, 232, 241, 279, 287, 307, 310, 314, 330, 333, 336, 336, 351, 357, 363, 400, 402, 415, 418, 502, 537, 544, 550, 646, 655, 663, 701, 751, 758, 758, 762, 1116, 1123, 1124, 1125], "highest_longitudinal_frequency_at_gamma_cm-1": 1148, "frequencies_at_zone_boundary_cm-1": {"q = (0, 0, 1/2)": [37, 37, 42, 42, 72, 72, 85, 85, 103, 103, 112, 112, 142, 142, 159, 159, 166, 166, 195, 195, 209, 209, 217, 217, 227, 227, 235, 235, 284, 284, 317, 317, 319, 319, 336, 336, 346, 346, 359, 359, 402, 402, 416, 416, 540, 540, 554, 554, 654, 654, 714, 714, 758, 758, 761, 761, 1123, 1123, 1125, 1125], "q = (1/2, 0, 0)": [44, 48, 53, 66, 67, 67, 80, 81, 83, 115, 119, 120, 135, 141, 145, 151, 157, 174, 188, 202, 204, 208, 215, 221, 225, 227, 236, 242, 284, 291, 302, 312, 314, 327, 327, 333, 336, 348, 362, 365, 410, 411, 414, 416, 524, 532, 539, 547, 645, 661, 669, 682, 750, 771, 779, 787, 1115, 1124, 1124, 1131], "q = (1/2, 0, 1/2)": [45, 45, 57, 57, 74, 74, 81, 81, 101, 101, 123, 123, 132, 132, 148, 148, 160, 160, 199, 199, 209, 209, 214, 214, 231, 231, 236, 236, 286, 286, 313, 313, 316, 316, 330, 330, 345, 345, 362, 362, 410, 410, 415, 415, 529, 529, 547, 547, 652, 652, 676, 676, 764, 764, 781, 781, 1117, 1117, 1130, 1130], "q = (1/2, 1/2, 0)": [57, 57, 73, 73, 84, 84, 97, 97, 101, 101, 118, 118, 137, 137, 143, 143, 170, 170, 186, 186, 208, 208, 214, 214, 226, 226, 263, 263, 281, 281, 305, 305, 315, 315, 332, 332, 335, 335, 362, 362, 411, 411, 416, 416, 525, 525, 546, 546, 648, 648, 663, 663, 766, 766, 770, 770, 1123, 1123, 1133, 1133], "q = (0, 1/2, 0)": [57, 57, 70, 70, 77, 77, 96, 96, 111, 111, 123, 123, 132, 132, 151, 151, 168, 168, 181, 181, 207, 207, 215, 215, 224, 224, 264, 264, 279, 279, 307, 307, 318, 318, 336, 336, 336, 336, 362, 362, 402, 402, 417, 417, 525, 525, 541, 541, 648, 648, 673, 673, 758, 758, 766, 766, 1121, 1121, 1140, 1140], "q = (1/2, 1/2, 1/2)": [59, 59, 67, 67, 79, 79, 105, 105, 107, 107, 116, 116, 134, 134, 142, 142, 164, 164, 199, 199, 199, 199, 217, 217, 227, 227, 264, 264, 284, 284, 295, 295, 316, 316, 332, 332, 335, 335, 363, 363, 412, 412, 416, 416, 526, 526, 544, 544, 655, 655, 656, 656, 766, 766, 770, 770, 1124, 1124, 1132, 1132], "q = (0, 1/2, 1/2)": [59, 59, 69, 69, 69, 69, 102, 102, 110, 110, 125, 125, 128, 128, 155, 155, 164, 164, 192, 192, 199, 199, 213, 213, 227, 227, 266, 266, 286, 286, 294, 294, 318, 318, 335, 335, 336, 336, 365, 365, 403, 403, 417, 417, 525, 525, 541, 541, 652, 652, 669, 669, 759, 759, 764, 764, 1122, 1122, 1138, 1138]}, "dispersion_cm-1": {"(ζ, 0, 0)": {"ζ = 0": [0, 0, 0, 47, 60, 85, 89, 89, 90, 108, 120, 127, 135, 147, 147, 149, 168, 174, 191, 198, 203, 212, 217, 217, 224, 229, 232, 241, 279, 290, 307, 311, 314, 330, 335, 336, 336, 351, 357, 363, 401, 409, 415, 418, 524, 537, 544, 550, 646, 663, 668, 701, 758, 758, 762, 800, 1123, 1124, 1125, 1125], "ζ = 1/4*": [31, 35, 47, 50, 55, 77, 84, 89, 90, 115, 115, 124, 134, 141, 149, 154, 159, 175, 189, 202, 202, 210, 216, 219, 224, 229, 236, 239, 281, 291, 304, 311, 315, 328, 332, 335, 336, 349, 359, 363, 407, 409, 415, 417, 524, 537, 538, 549, 645, 660, 668, 694, 750, 763, 775, 795, 1117, 1124, 1125, 1130], "ζ = 1/2": [44, 48, 53, 66, 67, 67, 80, 81, 83, 115, 119, 120, 135, 141, 145, 151, 157, 174, 188, 202, 204, 208, 215, 221, 225, 227, 236, 242, 284, 291, 302, 312, 314, 327, 327, 333, 336, 348, 362, 365, 410, 411, 414, 416, 524, 532, 539, 547, 645, 661, 669, 682, 750, 771, 779, 787, 1115, 1124, 1124, 1131]}, "(0, ζ, 0)": {"ζ = 0": [0, 0, 0, 47, 60, 85, 88, 90, 91, 110, 120, 127, 141, 147, 149, 149, 168, 174, 191, 198, 203, 212, 217, 217, 224, 232, 236, 241, 287, 292, 307, 310, 314, 330, 333, 336, 337, 351, 357, 363, 400, 402, 415, 418, 502, 537, 544, 558, 646, 655, 681, 701, 751, 758, 762, 782, 1116, 1124, 1125, 1148], "ζ = 1/4*": [27, 39, 45, 64, 65, 86, 93, 95, 102, 109, 121, 123, 136, 142, 148, 158, 159, 172, 181, 193, 207, 209, 213, 219, 224, 225, 244, 259, 280, 295, 298, 312, 313, 331, 331, 335, 337, 345, 359, 363, 402, 403, 416, 417, 509, 539, 543, 547, 647, 652, 674, 689, 756, 759, 760, 777, 1117, 1124, 1132, 1145], "ζ = 1/2": [57, 57, 70, 70, 77, 77, 96, 96, 111, 111, 123, 123, 132, 132, 151, 151, 168, 168, 181, 181, 207, 207, 215, 215, 224, 224, 264, 264, 279, 279, 307, 307, 318, 318, 336, 336, 336, 336, 362, 362, 402, 402, 417, 417, 525, 525, 541, 541, 648, 648, 673, 673, 758, 758, 766, 766, 1121, 1121, 1140, 1140]}, "(0, 0, ζ)": {"ζ = 0": [0, 0, 0, 47, 60, 85, 89, 90, 95, 108, 126, 127, 135, 147, 147, 149, 173, 174, 191, 198, 203, 212, 217, 217, 224, 229, 232, 241, 279, 288, 307, 314, 323, 330, 335, 336, 337, 351, 357, 363, 401, 401, 415, 418, 537, 544, 550, 557, 646, 663, 701, 725, 758, 758, 759, 762, 1123, 1124, 1124, 1125], "ζ = 1/4*": [21, 21, 39, 46, 55, 85, 86, 91, 98, 104, 115, 127, 137, 142, 151, 158, 170, 171, 190, 201, 202, 213, 216, 219, 224, 231, 231, 239, 280, 286, 311, 315, 321, 325, 336, 336, 340, 350, 357, 361, 401, 402, 415, 417, 538, 542, 551, 556, 648, 660, 705, 722, 758, 758, 760, 762, 1123, 1124, 1125, 1125], "ζ = 1/2": [37, 37, 42, 42, 72, 72, 85, 85, 103, 103, 112, 112, 142, 142, 159, 159, 166, 166, 195, 195, 209, 209, 217, 217, 227, 227, 235, 235, 284, 284, 317, 317, 319, 319, 336, 336, 346, 346, 359, 359, 402, 402, 416, 416, 540, 540, 554, 554, 654, 654, 714, 714, 758, 758, 761, 761, 1123, 1123, 1125, 1125]}}, "density_of_states": {"bin_width_cm-1": 100, "percent_of_modes": [14, 19, 18, 16, 7, 7, 6, 7, 0, 0, 0, 7]}, "mean_frequency_cm-1": 366, "mean_frequency_by_element_cm-1": {"V": 386, "O": 455, "F": 330}, "debye_temperature_of_the_mean_frequency_K": 703, "widest_gap_cm-1": 313, "branch_groups": [{"branches": 40, "range_cm-1": [0, 365], "kinetic_energy_percent": {"F": 59, "O": 22, "V": 19}}, {"branches": 4, "range_cm-1": [400, 418], "kinetic_energy_percent": {"F": 88}}, {"branches": 4, "range_cm-1": [502, 587], "kinetic_energy_percent": {"F": 81, "V": 18}}, {"branches": 4, "range_cm-1": [645, 727], "kinetic_energy_percent": {"F": 72, "V": 27}}, {"branches": 4, "range_cm-1": [749, 802], "kinetic_energy_percent": {"F": 68, "V": 31}}, {"branches": 4, "range_cm-1": [1115, 1148], "kinetic_energy_percent": {"O": 75, "V": 25}}], "zero_point_energy_meV_per_atom": 68.1, "vibrational_free_energy_meV_per_atom": {"50 K": 68, "100 K": 65, "200 K": 54, "298 K": 34, "600 K": -61, "1000 K": -242}, "vibrational_entropy_J_per_K_mol_atoms": {"50 K": 2.3, "100 K": 6.9, "200 K": 15.6, "298 K": 22.5, "600 K": 37.2, "1000 K": 49.2}, "isochoric_heat_capacity_J_per_K_mol_atoms": {"50 K": 4.2, "100 K": 9.3, "200 K": 15.7, "298 K": 18.9, "600 K": 22.8, "1000 K": 24.1}, "isochoric_specific_heat_at_298_K_J_per_g_K": 0.764, "mean_on_site_force_constant_N_per_m": {"V": 764, "O": 346, "F": 172}, "rms_displacement_along_one_axis_at_298_K_Å": null, "rms_displacement_along_one_axis_at_0_K_Å": null, "rms_displacement_by_axis_at_298_K_Å": null}, "structure": {"cell": {"a": 5.483, "b": 4.991, "c": 9.255, "beta": 91.19}, "sites": [["V", "4e", 0.1746, 0.0836, 0.3758], ["O", "4e", 0.3029, 0.1664, 0.9406], ["F", "4e", 0.0478, 0.2066, 0.2102], ["F", "4e", 0.1537, 0.6365, 0.0458], ["F", "4e", 0.4105, 0.6105, 0.8146]], "relaxed_in": "r²SCAN+rVV10", "starting_structure": "a measured one from the Crystallography Open Database"}, "ground_state": {"method": "r²SCAN+rVV10", "program": "dft", "energy_above_hull_meV_per_atom": 0, "magnetic_order": "none"}, "notes_on_the_results": {"notes": ["No mode is imaginary at the wavevectors that were calculated. Between them the interpolation dips to 11i cm⁻¹ in a few modes, which is probably its own error. Calculated directly at q = (1/6, 0, 1/6), where it gave 11i, the lowest mode is 21 cm⁻¹.", "The zone's boundary is listed only where a wave doubles the cell. The softest mode there has 47% of its kinetic energy on F, 40% on V and 13% on O. F moves furthest.", "The displacements are unsettled and may be far off, and the sums at 50 to 200 K are less sure than the rest, since they rest on the longest waves, which the interpolation makes too soft.", "The dispersion's lines are in the reciprocal axes of the conventional cell, and run from Γ up to the wave that doubles the primitive cell. A point with * is interpolated, which is least sure for the lowest branches, and can make a real mode imaginary. At ζ = 0 the longitudinal modes have their shift for that direction. Here the interpolation may well make the lowest modes too soft."]}, "run_times": {"this_property": ["r²SCAN+rVV10 single point (20 atoms, 64 k-points): 17 s on 4 vCPUs (AMD EPYC).", "r²SCAN+rVV10 single point, 138 runs: from 8 s (20 atoms, 64 k-points) to 24 s (40 atoms, 32 k-points) on 16 vCPUs (AMD EPYC), summing to 40 min.", "r²SCAN+rVV10 single point, 76 runs: from 6 s (20 atoms, 90 k-points) to 80 s (120 atoms, 15 k-points) on 16 vCPUs, summing to 51 min.", "r²SCAN DFPT permittivity and Born charges with their ground state (20 atoms, 36 k-points, further k-points of its own for the field's response): 8 s on 16 vCPUs (AMD EPYC).", "phonopy, phonon spectrum and thermal properties from given force constants (20 atoms): 6 s on 4 vCPUs (AMD EPYC).", "phonopy, phonon density of states from given force constants (20 atoms): 3 s on 4 vCPUs (AMD EPYC).", "phonopy, phonon dispersion from given force constants (20 atoms): 2 s on 4 vCPUs (AMD EPYC).", "Together these used 24 vCPU-hours."]}}